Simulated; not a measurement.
{"formula": "Bi2Sb2Te3Se3", "space_group": "R3m", "property": "Seebeck coefficient against doping and temperature", "of": {"carriers": "holes"}, "method": {"name": "Boltzmann equation at a constant relaxation time, on r²SCAN's bands with spin–orbit coupling and without rVV10", "program": "The DFT code and BoltzTraP2 26.3.1", "known_error": "In our tests on six undoped semimetals at 300 K, it had the wrong sign in four, and missed the measured coefficients by 9 to 177 μV/K. In later tests with the DFT code on ScAs and WSi₂, whose bands overlap by over 1 eV, it had the right signs, and missed their small coefficients by up to 7 μV/K. In our tests on 18 doped crystals with gaps under 1 eV in r²SCAN, it missed 76 measured coefficients by 24 μV/K in the median, and nine in ten by under 100. Our checks add no k-points between the lines that a note describes, so a value can occasionally be off by several times what they show, above all where many bands cross near an edge, as in a supercell."}, "notes": ["Each mass is that of one parabolic band with as many holes and the same conductivity or Seebeck coefficient. Those are of the holes alone, and count the undoped crystal's own among them.", "The values without an axis are for grains of all orientations side by side.", "While one sign of carrier conducts, the coefficient depends on how the relaxation time changes with energy, and not on its length. The second set of values has scattering in proportion to the density of states, which in doped crystals missed measurements by more, nearly always falling short, and sometimes had the wrong sign.", "The highest power factor is sought among the dopings of 10¹⁷ to 10²¹ per cm³ that give the coefficient the carriers' own sign, and leave the Fermi level within 0.5 eV of the gap.", "Doping only moves the Fermi level in the static crystal's bands, which is crude at 10²¹ per cm³. Phonon drag and polarons are left out, and whether the crystal can be so doped or so heated isn't calculated.", "The remaining notes are on the crystal's structure and ground state.", "The ground state's two gaps alone don't show whether spin–orbit coupling has inverted the bands.", "Without spin–orbit coupling, the gap in r²SCAN+rVV10 of a compound of Pb, Bi or Po can be far wider than the real one, as it is in PbTe and Bi₂Te₃.", "With spin–orbit coupling a gap in r²SCAN+rVV10 is usually too narrow, unless the bands are inverted, so it needn't be nearer the real one than the gap without."], "caution": "Some of these results are doubtful; see the notes after them.", "values": {"net_doping_per_cm3": [1e+18, 1e+19, 1e+20, 1e+21], "seebeck_coefficient_microvolt_per_K": {"300 K": [160, 291, 147, 17], "600 K": [60, 123, 199, 60], "900 K": [36, 56, 171, 102]}, "seebeck_coefficient_with_scattering_by_density_of_states_microvolt_per_K": {"300 K": [40, 136, 54, -12], "600 K": [-112, -81, 69, 7], "900 K": [-112, -109, -44, 23]}, "seebeck_coefficient_by_axis_microvolt_per_K": {"a": {"300 K": [131, 288, 144, 22], "600 K": [28, 93, 196, 65], "900 K": [6, 26, 155, 104]}, "c": {"300 K": [281, 301, 156, 2], "600 K": [240, 263, 210, 46], "900 K": [230, 236, 230, 96]}}, "conductivity_over_relaxation_time_1e18_per_ohm_m_s": {"300 K": [0.22, 0.76, 6.1, 27], "600 K": [1.5, 1.6, 4.8, 25], "900 K": [3.3, 3.3, 4.8, 23]}, "conductivity_over_relaxation_time_by_axis_1e18_per_ohm_m_s": {"a": {"300 K": [0.26, 0.88, 7.1, 31], "600 K": [1.9, 2.0, 5.6, 29], "900 K": [4.3, 4.3, 5.7, 27]}, "c": {"300 K": [0.12, 0.51, 4.2, 20], "600 K": [0.68, 0.84, 3.4, 17], "900 K": [1.3, 1.4, 3.0, 16]}}, "undoped_seebeck_coefficient_microvolt_per_K": {"300 K": 38, "600 K": 53, "900 K": 33}, "undoped_seebeck_coefficient_with_scattering_by_density_of_states_microvolt_per_K": {"300 K": -45, "600 K": -115, "900 K": -112}, "undoped_seebeck_coefficient_by_axis_microvolt_per_K": {"a": {"300 K": 6, "600 K": 20, "900 K": 4}, "c": {"300 K": 195, "600 K": 237, "900 K": 229}}, "undoped_conductivity_over_relaxation_time_1e18_per_ohm_m_s": {"300 K": 0.2, "600 K": 1.5, "900 K": 3.3}, "undoped_conductivity_over_relaxation_time_by_axis_1e18_per_ohm_m_s": {"a": {"300 K": 0.25, "600 K": 1.9, "900 K": 4.3}, "c": {"300 K": 0.1, "600 K": 0.67, "900 K": 1.3}}, "undoped_carriers_of_each_sign_per_cm3": {"300 K": 1.3e+18, "600 K": 1.4e+19, "900 K": 3.9e+19}, "fermi_level_below_the_valence_band_top_eV": {"300 K": [-0.05, -0.01, 0.07, 0.23], "600 K": [-0.09, -0.07, 0.02, 0.22], "900 K": [-0.12, -0.11, -0.03, 0.19]}, "conductivity_mass_in_electron_masses": {"300 K": [0.37, 0.38, 0.46, 1.0], "600 K": [0.56, 0.56, 0.61, 1.1], "900 K": [0.77, 0.77, 0.8, 1.2]}, "seebeck_mass_in_electron_masses": {"300 K": [1.0, 1.1, 1.3, 0.57], "600 K": [1.2, 1.2, 1.2, 1.0], "900 K": [1.2, 1.2, 1.2, 1.3]}, "highest_power_factor_over_relaxation_time_1e10_W_per_m_K2_s": {"300 K": 13, "600 K": 21, "900 K": 28}, "doping_at_that_power_factor_per_cm3": {"300 K": 1e+20, "600 K": 2e+20, "900 K": 4e+20}, "seebeck_coefficient_at_that_power_factor_microvolt_per_K": {"300 K": 147, "600 K": 162, "900 K": 144}, "gap_of_these_bands_eV": 0.12}, "structure": {"cell": {"a": 4.212, "c": 60.521}, "sites": [["Bi", "3a", 0, 0, 0], ["Bi", "3a", 0, 0, 0.4959], ["Sb", "3a", 0, 0, 0.1018], ["Sb", "3a", 0, 0, 0.6058], ["Te", "3a", 0, 0, 0.1924], ["Te", "3a", 0, 0, 0.4069], ["Te", "3a", 0, 0, 0.9106], ["Se", "3a", 0, 0, 0.3023], ["Se", "3a", 0, 0, 0.6919], ["Se", "3a", 0, 0, 0.7984]], "relaxed_in": "r²SCAN+rVV10", "starting_structure": "a calculated one from the Materials Project"}, "ground_state": {"method": "r²SCAN+rVV10", "program": "dft", "energy_above_hull_meV_per_atom": 2, "magnetic_order": "none"}, "notes_on_the_results": {"notes": ["The undoped crystal's own electrons and holes change the coefficient by 10 μV/K or more up to 10¹⁹ per cm³ at 300 K, up to 10²⁰ at 600 K and up to 10²⁰ at 900 K, and the second set's often at heavier doping and lower temperature too. Those values hang on the gap, and on giving electrons and holes the same relaxation time. r²SCAN usually makes a gap too narrow. HSE06 gives these bands a gap of 0.06 eV.", "The bands have a gap of 0.12 eV, against a gap of 0.41 eV without spin–orbit coupling. A narrow gap or an overlap can change much with the method, and these results with it.", "The sums count the calculated bands' states within 1.2 eV of the band edges, with BoltzTraP2's limit on the Fermi function's argument (fd._FD_XMAX) set to 60. For the second set, our script finds the mean squared velocity at each energy in bins of 0.005 meV, on up to eight randomly shifted k-meshes.", "BoltzTraP2 interpolated the bands from 812 k-points that symmetry leaves distinct, and misses further points near the edges by about 2 meV. The crystal's lattice planes lie up to 20.2 Å apart, so each k-point near a band edge was put on a line of 16 across the zone, at right angles to those planes. As a check, the sums were repeated with lines of half as many, and with a Fourier series that is smoother from one line to the next, and on a coarser mesh of the interpolated bands, each time with other random shifts. That changes the given tables of Seebeck coefficients and conductivities by 5% or less, with a coefficient's size taken as at least 86 μV/K and at most 500.", "The undoped values hang on the gap, and the coefficient above all on the assumption that electrons and holes have the same relaxation time. At 300, 600 and 900 K the two sets disagree even in its sign, so the bands alone don't settle it."]}, "run_times": {"this_property": ["r²SCAN single point, 2 runs (10 atoms): 11 s (49 k-points) and 18 s (169 k-points) on 4 vCPUs (AMD EPYC).", "r²SCAN single point with band energies, 2 runs (10 atoms, 100 k-points): 8 s (bands at 3 k-points) and 15 s (bands at 55 k-points) on 4 vCPUs (AMD EPYC).", "r²SCAN+SOC single point with band energies, 4 runs (10 atoms, 64 k-points): from 19 s (bands at 8 k-points) to 52 s (bands at 73 k-points) on 16 vCPUs (AMD EPYC), summing to 2.1 min.", "r²SCAN+SOC single point with band energies, 3 runs (10 atoms, 64 k-points, bands at 235 k-points): 1.9 to 9.3 min each on 16 vCPUs (Intel Xeon), summing to 14 min.", "BoltzTraP2, band interpolation and Boltzmann transport, 4 runs (10 atoms, 20 bands): from 55 s to 64 s (both of those: 812 irreducible k-points) on 4 vCPUs, summing to 4.0 min.", "Together these used 4.6 vCPU-hours."]}}